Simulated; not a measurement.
{"formula": "Ca5Pb9MnSi9O33", "space_group": "P-6", "property": "relaxed structure and formation energy", "method": {"name": "r²SCAN+U (U = 1.7 eV on Mn)", "program": "dft", "known_error": "On oxides and halides with a U in our tests, it missed measured formation enthalpies by 0.03 eV per atom and volumes by 1% on average. Its competing phases and elements may have used any of our builds. Put on one zero, their energies agreed within 0.13 meV per atom in nine of ten, but about one magnetic run in fifty ended in another state."}, "notes": ["A learned potential took the relaxation's first steps, and DFT finished it. No distortion of lower symmetry was looked for, except any that an order of spins or orbitals brings, so the crystal may be unstable against one.", "The values with spin–orbit coupling rest on a further run, with no atom moved and the spins started along c. All the others leave it out. In our tests on four compounds of Pb, formation energies lay 0.12 eV per atom below measured enthalpies on average without the coupling, and 0.03 below with it.", "The hull is built from a list of measured and predicted phases of these elements, in the same method. Most of those were relaxed by a learned potential and then loosely by DFT, which in a few left the potential's cell as it was.", "The energies of the metals with a U, and of O₂, F₂ and Cl₂, each have a shift that is fitted to measured formation enthalpies.", "A label such as Ca1 counts that element's sites, in the structure's order.", "Our list of phases has no other structure of this formula, so none was compared.", "In our tests on oxides of divalent Mn or Ni, the gap in r²SCAN with a U was mostly too narrow, by up to 1.8 eV.", "With spin–orbit coupling a gap in r²SCAN+U is usually too narrow, so it needn't be nearer the real one than the gap without.", "r²SCAN+U can choose the wrong magnetic order, or give one to a crystal that really has none."], "caution": "Some of these results are doubtful; see the notes after them.", "structure": {"cell": {"a": 9.834, "c": 10.154}, "sites": [["Ca", "1a", 0, 0, 0], ["Ca", "2g", 0, 0, 0.3387], ["Ca", "2h", "1/3", "2/3", 0.3217], ["Pb", "3k", 0.4159, 0.07, 0.5], ["Pb", "6l", 0.3984, 0.3324, 0.1768], ["Mn", "1c", "1/3", "2/3", 0], ["Si", "3k", 0.0771, 0.7191, 0.5], ["Si", "6l", 0.0505, 0.3115, 0.1487], ["O", "3j", 0.2921, 0.0352, 0], ["O", "3k", 0.0092, 0.8361, 0.5], ["O", "3k", 0.1914, 0.4609, 0.5], ["O", "6l", 0.02, 0.5974, 0.3746], ["O", "6l", 0.0699, 0.87, 0.1687], ["O", "6l", 0.1805, 0.4932, 0.151], ["O", "6l", 0.3511, 0.0912, 0.2545]], "relaxed_in": "r²SCAN+U (U = 1.7 eV on Mn)", "before_relaxation": {"source": "a calculated one from the Materials Project", "space_group": "P-6", "cell": {"a": 9.989, "c": 10.293}, "sites": [["Ca", "1a", 0, 0, 0], ["Ca", "2g", 0, 0, 0.3394], ["Ca", "2h", "1/3", "2/3", 0.3208], ["Pb", "3k", 0.4144, 0.0658, 0.5], ["Pb", "6l", 0.3943, 0.3312, 0.177], ["Mn", "1c", "1/3", "2/3", 0], ["Si", "3k", 0.0757, 0.7186, 0.5], ["Si", "6l", 0.0501, 0.3128, 0.1484], ["O", "3j", 0.2935, 0.0339, 0], ["O", "3k", 0.0103, 0.837, 0.5], ["O", "3k", 0.1951, 0.4623, 0.5], ["O", "6l", 0.0163, 0.596, 0.3755], ["O", "6l", 0.0727, 0.8746, 0.1701], ["O", "6l", 0.1824, 0.4922, 0.1516], ["O", "6l", 0.3572, 0.0927, 0.2517]]}}, "values": {"formation_energy_eV_per_atom": -2.665, "energy_above_hull_meV_per_atom": 0, "band_gap_eV": 2.67, "gap_is_direct": false, "least_direct_gap_eV": 2.69, "density_g_per_cm3": 5.66, "volume_Å3_per_atom": 14.92, "magnetic_order": "ferromagnetic", "kind_of_order_is_decided_in_this_method": false, "net_moment_μB_per_formula_unit": 5.0, "formation_energy_with_spin_orbit_eV_per_atom": -2.62, "band_gap_with_spin_orbit_eV": 2.56, "dimensions_of_bonding": 3, "is_polar": false, "nearest_neighbours_Å": {"Si–O": 1.59, "Pb–O": 2.19, "Mn–O": 2.23, "Ca–O": 2.33}, "neighbours": {"Ca1": "9 O (6 at 2.43 and 3 at 2.72 Å)", "Ca2": "6 O (3 at 2.33 and 3 at 2.44 Å) [distorted CaO₆ trigonal prism; 3 more O at 3.22 Å]", "Ca3": "9 O (3 at 2.37, 3 at 2.55 and 3 at 2.85 Å)", "Pb1": "5 O (1 at 2.23, 2 at 2.52 and 2 at 2.61 Å) [1 more O at 3.11 Å]", "Pb2": "3 O (1 at 2.19, 1 at 2.29 and 1 at 2.32 Å) [PbO₃ trigonal pyramid]", "Mn": "6 O at 2.23 Å [MnO₆ trigonal prism]", "Si1 and Si2": "4 O at 1.59 to 1.68 Å [SiO₄ tetrahedron, angles 102 to 115°]", "O1": "2 Si at 1.68 Å (128° apart) and 1 Ca at 2.72 Å", "O2": "1 Si at 1.59 Å and 2 Ca at 2.33 Å", "O3 and O5": "1 Si at 1.64 to 1.65 Å, 1 Pb at 2.23 to 2.29 Å and 2 Ca at 2.43 to 2.55 Å", "O4": "1 Si at 1.64 Å, 2 Pb at 2.19 and 2.52 Å and 1 Ca at 2.85 Å", "O6": "1 Si at 1.59 Å, 1 Mn at 2.23 Å and 1 Ca at 2.37 Å", "O7": "1 Si at 1.63 Å and 2 Pb at 2.32 and 2.61 Å"}, "shortest_distances_of_other_pairs_Å": {"Si–Si": 3.02, "Pb–Si": 3.2, "Ca–Si": 3.22, "Ca–Mn": 3.27, "Ca–Ca": 3.28, "Mn–Si": 3.54, "Pb–Pb": 3.59, "Ca–Pb": 3.94}, "lowest_mixture_of_other_formulas": [{"formula": "Ca2Pb3Si3O11", "space_group": "P-6", "share_of_atoms": 0.833, "formation_energy_eV_per_atom": -2.722, "structure_is_from": "the Materials Project"}, {"formula": "Pb8MnSi6O21", "space_group": "R-3c", "share_of_atoms": 0.115, "formation_energy_eV_per_atom": -2.333, "structure_is_from": "the Materials Project"}, {"formula": "Mn2SiO4", "space_group": "Pnma", "share_of_atoms": 0.05, "formation_energy_eV_per_atom": -2.529, "structure_is_from": "the Materials Project"}, {"formula": "PbO", "space_group": "P4/nmm", "share_of_atoms": 0.002, "formation_energy_eV_per_atom": -1.322, "structure_is_from": "the Materials Project"}], "energy_above_that_mixture_meV_per_atom": 0}, "measured": ["Measured: density 5.69 g/cm³ (ganomalite, calculated from unit cell, X-ray cell).", "Measured: density 5.74 g/cm³ (ganomalite, measured specific gravity).", "Measured: volume 14.93 Å³/atom (diffraction)."], "notes_on_the_results": {"notes": ["Through its 9 O, Ca1 shares faces with 2 Ca, edges with 6 Si, and corners with 6 Pb. Through its 6 O, Ca2 shares faces with 2 Ca, and corners with 3 Pb and 6 Si. Through its 9 O, Ca3 shares faces with 1 Ca and 1 Mn, edges with 3 Pb and 3 Si, and corners with 3 Pb and 3 Si. Through its 5 O, Pb1 shares edges with 2 Ca and 1 Si, and corners with 4 Pb (Pb–O–Pb 118 to 122°) and 3 Si. Through its 3 O, Pb2 shares corners with 3 Ca, 2 Pb (Pb–O–Pb 118 to 122°) and 3 Si. Through its 6 O, Mn shares faces with 2 Ca, and corners with 6 Si. Through its 4 O, Si1 shares edges with 2 Ca and 1 Pb, and corners with 2 Ca and 3 Pb. Through its 4 O, Si2 shares an edge with 1 Ca, and corners with 2 Ca, 3 Pb, 1 Mn and 1 Si (Si–O–Si 128°).", "The formation energy is relative to fcc Ca, fcc Pb, Mn's fitted energy, diamond Si and O₂'s fitted energy.", "The relaxed crystal is itself among the listed phases, one from the Materials Project, and the Materials Project or the COD lists a sample in its space group.", "The magnetic order is undecided, since the lowest states are too close to rank with confidence. The spins lie 9.8 Å or more apart and hardly couple, so they would be paramagnetic at all but the lowest temperatures.", "Occupations of the d shells' natural orbitals, out of 1 for each spin, with U = 1.7 eV on Mn: Mn, majority 1.00 × 2, 0.99 × 3 and minority 0.07 × 2, 0.03 × 2, 0.02.", "The band gap runs from the top of the valence bands at Γ in the majority spin to the bottom of the conduction bands at K in the other. The least direct gap within one spin lies at M.", "Its band edges weren't searched for again with spin–orbit coupling, so its gap with that may be too wide."]}, "run_times": {"relaxation_and_ground_state": ["The learned potential PET-OMat, first guess at the structure, which DFT may not use (57 atoms): 12 s on 4 vCPUs (AMD EPYC).", "r²SCAN+U single point, 7 runs (spin-polarised): from 12 s (57 atoms, 2×2×2 k-mesh, light settings) to 79 s (114 atoms, 32 k-points) on 16 vCPUs, summing to 4.0 min.", "r²SCAN+U relaxation (57 atoms, 3×3×3 k-mesh, spin-polarised, 6 steps): 82 s on 16 vCPUs (Intel Xeon).", "r²SCAN+U single point with band energies, 3 runs (57 atoms, spin-polarised): from 17 s (2×2×2 k-mesh, bands at 8 k-points) to 1.9 min (4×4×4 k-mesh, bands at 37 k-points) on 16 vCPUs (AMD EPYC), summing to 4.1 min.", "r²SCAN+U+SOC single point with band energies (57 atoms, 2×2×2 k-mesh, bands at 8 k-points): 83 s on 16 vCPUs (AMD EPYC).", "Together these used 2.9 vCPU-hours."]}}